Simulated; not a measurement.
{"formula": "Ba2CoReO6", "space_group": "Fm-3m", "property": "infrared spectrum", "method": {"name": "PBEsol+U (U = 3.32 eV on Co and 2.5 eV on Re), from the harmonic vibrations at Γ and the Born charges", "program": "dft", "known_error": "In our tests of r²SCAN on 200 measured infrared and Raman lines of 41 crystals, half of the frequencies were within 1.6% and nine in ten within 7%, soft ones worst, but no intensity was compared with a measurement; none of those tests was on a magnet or was in PBEsol+U."}, "notes": ["By symmetry, the optical modes are 3A1g + 4Eg, seen in Raman spectra alone; 4A2u + 5Eu, seen in infrared spectra alone; and A1u + A2g, seen in neither.", "Only a few kinds of bond are examined in naming a mode's motion, so it may also stretch others.", "The lines are at their harmonic, transverse frequencies. Stability away from Γ wasn't calculated. Intensities are areas, averaged over directions and for a mole of the formula as it's written. A relative one has the largest as 100, and is null where symmetry forbids the line. Brackets give the direction of the field that is absorbed. Only the main shares of the kinetic energy are given.", "The values leave out spin–orbit coupling.", "The remaining notes are on the crystal's structure and ground state.", "The magnetic orders were compared without spin–orbit coupling, which is strong on Re, and can change which is lowest.", "r²SCAN+U can choose the wrong magnetic order, or give one to a crystal that really has none."], "caution": "The crystal's structure or ground state is in some doubt; see the notes after the results.", "values": {"infrared_active_lines": 9, "strongest_line_cm-1": null}, "structure": {"cell": {"a": 8.095}, "sites": [["Ba", "8c", 0.25, 0.25, 0.25], ["Co", "4a", 0, 0, 0], ["Re", "4b", 0.5, 0.5, 0.5], ["O", "24e", 0.2625, 0, 0]], "relaxed_in": "r²SCAN+U (U = 2.3 eV on Co)", "starting_structure": "a calculated one from the Materials Project"}, "ground_state": {"method": "r²SCAN+U", "program": "dft", "energy_above_hull_meV_per_atom": 12, "magnetic_order": "ferrimagnetic"}, "notes_on_the_results": {"notes": ["In r²SCAN+U the gap is under 0.3 eV, so the crystal was relaxed again in PBEsol+U, with a U of 3.32 eV on Co and 2.5 eV on Re. These results are for that crystal, and the structure that is given is the one from which it began. The new cell is 2.2% smaller, with the space group R-3m, and its gap on the k-mesh is 0.33 eV. Any axes, sites and symmetries in these results are that group's. In PBEsol+U the least direct gap is only 0.28 eV, under our limit of 0.3 eV, below which the response to a field may not be converged. So the spectrum's numbers are only as calculated, and none but the number of lines counts as a value.", "The Born charges, as means over directions and each element's atoms, are 2.86 for Ba, 3.41 for Co, 6.36 for Re and −2.58 for O. A line's dipole needn't follow from the mean Born charges, since their principal values run from −4.23 to −1.56 for O. A flat surface's strongest phonon polariton, at which the permittivity is −1, lies at 617 cm⁻¹.", "The remaining notes are on the crystal's structure and ground state.", "The lowest calculated mixture of competing phases rests on the fitted energy of Co, with which that metal's compounds are usually off by 0.1 eV for each of its atoms, and seldom by over 0.3. Alloys and other metal-rich compounds of Co are left out in r²SCAN+U, and one of them might lower the mixture.", "The crystal has moments on Re, which has no U, and in our tests on such compounds so narrow a gap in r²SCAN+U was typically a seventh of HSE06's."]}, "run_times": {"this_property": ["PBEsol+U single point, 5 runs (10 atoms, spin-polarised): from 7 s (4×4×4 k-mesh) to 18 s (400 k-points) on 4 vCPUs, summing to 49 s.", "PBEsol+U search for the lowest filling of the orbitals, 2 runs (10 atoms, 3×3×3 k-mesh, spin-polarised, light settings): 5 to 29 s each on 4 vCPUs.", "PBEsol+U relaxation (10 atoms, 5×5×5 k-mesh, spin-polarised, 6 steps): 13 s on 4 vCPUs (Intel Xeon).", "PBEsol+U relaxation (10 atoms, 7×7×7 k-mesh, spin-polarised, 2 steps): 10 s on 16 vCPUs (Intel Xeon).", "PBEsol+U single point with band energies (10 atoms, 7×7×7 k-mesh, bands at 115 k-points, spin-polarised): 22 s on 16 vCPUs (Intel Xeon).", "PBEsol+U single point with band energies (10 atoms, 7×7×7 k-mesh, bands at 26 k-points, spin-polarised): 19 s on 4 vCPUs (Intel Xeon).", "PBEsol+U DFPT Γ-point phonons, permittivity and Born charges with their ground state (10 atoms, 7×7×7 k-mesh, 12×12×12 k-mesh for the field's response in a reduced basis, 14×14×14 k-mesh for the sum of the electric susceptibility, spin-polarised): 5.6 min on 16 vCPUs (Intel Xeon).", "Together these used 1.8 vCPU-hours."]}}